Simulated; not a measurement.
{"material": "amorphous SiO₂/largely crystalline HfO₂ with an oxide layer of 50% Dy and 50% Ta", "family": "dipole layers between amorphous silica and largely crystalline hafnia", "design": {"dopant": "Ta", "codopant": "Dy", "share": 50}, "added_cations_1e14_per_cm2": {"Dy": 3.63, "Ta": 3.63}, "method": "Learned potentials made this structure. NEP89 quenched the two films, and PET-MAD relaxed them, and then, with every mass set to 25 u, melted the middle of the stack at 5000 K, held it at 3200 K for 4.5 ps, cooled it to 1400 K in 9 ps and then to 100 K, and relaxed it. r²SCAN in our DFT code at 500 eV (PAW, Γ point, dipole correction) then relaxed it for up to 12 steps, towards 0.12 eV/Å. Atoms tagged 0 stayed where the potentials put them, and those tagged 2 moved as one body. The undoped stacks' and crystalline oxides' values were calculated beforehand in our DFT code, with the same PAW files. A threshold shift is the vacuum step of a blank, which is the same stack with a layer of HfO₂, less this stack's. The learned potential is poor for open 4f shells, so it melted Y in place of Dy, and only the DFT relaxation tells the two apart. There Dy is trivalent, with its 4f electrons held in the core, so their levels are left out of the gap.", "check_against_measurements": "This method missed its check: for six elements, differences between mean shifts were 0.32 V off, where 0.25 was allowed and predicting no change gives 0.44. That supports a large change's direction, and not its size. The other quantities are unchecked. Measured with Dy alone, in other stacks: about −0.25 V from a 1 nm cap, of which an unknown share reached the interface (Van Elshocht et al., Journal of Vacuum Science and Technology B 27, 209, 2009).", "limits": "There is no silicon channel, gate metal or fixed charge, and the layer was put at the interface by hand. The potentials have no explicit long-range electrostatics. PET-MAD's energies favour large dipoles more than r²SCAN's do, so it probably exaggerates differences between layers. The slab's free faces can set its gap. The melt's height is fixed by an assumed volume for each oxide, which the added thickness mostly repeats.", "note": "This is one small glass. Its step scatters from glass to glass by 0.6 to 1.2 V, depending on the layer, so only the mean of many is a prediction. A state's shares are as our DFT code divides it among the atoms, and another division would give other shares.", "caution": "Some of these results are doubtful; see the notes after them.", "zero_of_the_shifts": "The blank only adds HfO₂ to HfO₂, which should shift nothing, yet its vacuum step lies 0.26 ± 0.05 V from that of the stack with no layer, for an unknown cause. So the zero of these shifts is unsure by about that much, and those from the blank were mostly more negative than the measured ones. This layer's mean shift is negative from the blank and positive from the stack with no layer, so the calculation doesn't show which way it moves a threshold.", "threshold_shift_of_all_cells_V": {"mean": -0.116, "standard_error": 0.074, "cells": 128, "mean_from_the_stack_with_no_layer": 0.149}, "r2SCAN": {"vacuum_step_hafnia_less_silica_eV": -0.596, "slab_gap_eV": 3.867, "highest_filled_state_shares": {"O": 0.95, "Si": 0.0, "Hf": 0.05, "Ta": 0.0, "Dy": 0.0}, "lowest_empty_state_shares": {"O": 0.36, "Si": 0.0, "Hf": 0.09, "Ta": 0.51, "Dy": 0.03}, "threshold_shift_V": -0.988, "largest_force_left_eV_per_angstrom": 0.078, "dopants": {"Dy": {"effective_coordination_number": 5.03, "oxygen_bond_angstrom": 2.266, "share_of_its_oxygens_on_Si": 0.19, "share_of_its_oxygens_on_Hf": 0.67}, "Ta": {"effective_coordination_number": 4.89, "oxygen_bond_angstrom": 1.929, "share_of_its_oxygens_on_Si": 0.0, "share_of_its_oxygens_on_Hf": 0.72}}, "Si_O_Si_bridges": 46, "oxygens_on_one_Si": 4, "O_O_bonds": 0}, "structure_from_the_learned_potentials": {"cell_angstrom": [10.5, 10.5, 30.0], "elements": "O O Si O O O O Si O O O Si O O O Si O Si Si O O O O O O O Si O Si Si O O O Si O O Si O Si O Si O O O O Si O O Si O Si O O O O Si O O Si O O Si Si O O Si Si O Si Si O O O Hf O Hf O Hf Hf Hf Hf Hf O O O O O Hf O O O O O O O Hf O Hf O Hf O Hf O O Hf O Hf O Hf O O O Hf O O O O Hf O O O O O Hf O Hf Hf O O O Hf O Hf O O O O Hf O Hf O O O O O Ta O O O Dy O O O O Dy O O Dy O O O O Dy Ta Ta O Ta O", "tags": "011101100111100111110100110110010101000001100110000011000111101100001101111222121222221211121211222122211122121111222122121211211211111122222121111111111111111111111111", "positions_angstrom": [[8.967, 6.445, 8.493], [10.037, 10.008, 12.908], [1.272, 3.212, 12.216], [5.088, 6.68, 10.101], [9.405, 0.626, 8.379], [7.68, 4.264, 12.498], [9.268, 5.114, 10.623], [9.169, 3.607, 6.624], [5.308, 5.463, 5.666], [3.983, 3.493, 17.248], [8.395, 7.103, 13.568], [7.56, 7.707, 12.296], [3.753, 7.795, 12.01], [7.286, 8.563, 8.257], [1.901, 3.538, 7.906], [0.8, 0.137, 12.123], [8.381, 0.084, 10.631], [2.02, 4.339, 9.305], [9.676, 10.294, 9.707], [2.92, 9.412, 10.01], [4.008, 9.13, 7.746], [3.6, 4.727, 9.456], [6.119, 5.39, 8.098], [0.86, 5.498, 9.166], [4.569, 10.4, 11.735], [4.488, 8.064, 17.49], [3.455, 10.267, 8.741], [8.955, 2.591, 10.93], [3.362, 9.306, 11.566], [6.698, 5.622, 6.546], [3.082, 10.198, 5.584], [0.504, 0.182, 10.528], [2.336, 0.606, 7.918], [8.512, 10.282, 13.394], [7.866, 4.524, 6.199], [1.09, 1.652, 12.568], [9.377, 0.523, 6.752], [7.292, 7.122, 6.19], [1.704, 3.716, 6.304], [3.676, 7.601, 5.45], [1.979, 0.696, 6.323], [2.086, 9.725, 12.461], [6.152, 6.9, 12.513], [3.804, 6.419, 7.63], [4.608, 0.813, 9.264], [4.095, 3.574, 12.686], [6.402, 1.748, 10.889], [8.884, 2.026, 6.3], [8.414, 7.812, 9.168], [9.402, 3.874, 8.209], [4.685, 5.792, 8.821], [0.396, 0.261, 6.175], [1.625, 3.498, 10.653], [4.061, 2.497, 11.457], [2.661, 4.949, 5.741], [9.754, 5.168, 9.114], [0.123, 4.007, 5.942], [10.419, 3.98, 12.647], [7.898, 1.455, 11.34], [4.381, 5.112, 12.2], [7.913, 7.588, 10.72], [7.172, 8.71, 6.623], [9.035, 4.005, 11.752], [5.05, 3.111, 13.879], [8.358, 9.813, 6.254], [4.127, 9.036, 6.129], [3.829, 6.07, 6.047], [2.122, 2.226, 5.747], [4.794, 6.59, 11.69], [4.89, 1.235, 10.834], [5.762, 9.239, 5.957], [9.735, 8.74, 9.303], [0.659, 5.462, 15.719], [8.217, 7.975, 15.574], [7.395, 9.782, 20.863], [3.835, 9.415, 23.015], [0.334, 5.534, 24.495], [2.082, 1.578, 24.118], [7.442, 3.253, 19.052], [7.33, 4.171, 23.025], [5.474, 5.752, 20.387], [2.083, 6.831, 24.123], [9.073, 5.581, 22.543], [7.335, 7.979, 24.55], [9.071, 0.33, 22.532], [0.333, 7.976, 24.546], [8.444, 6.07, 16.148], [0.333, 4.168, 23.02], [0.549, 7.032, 20.717], [3.831, 4.5, 20.779], [2.504, 3.681, 13.226], [5.586, 8.3, 22.734], [3.316, 1.694, 15.692], [2.082, 5.58, 22.54], [7.424, 1.832, 20.618], [1.854, 5.662, 20.463], [7.33, 2.726, 24.547], [7.332, 9.417, 23.015], [9.079, 3.054, 22.731], [0.318, 3.12, 19.083], [9.082, 8.301, 22.731], [0.332, 9.416, 23.016], [7.327, 0.284, 24.489], [0.456, 4.223, 20.826], [7.355, 8.69, 19.112], [9.113, 9.878, 18.841], [9.078, 1.58, 24.117], [5.581, 3.054, 22.734], [2.072, 0.494, 20.354], [5.584, 5.583, 22.541], [3.828, 9.652, 20.935], [5.544, 10.094, 18.944], [5.21, 2.568, 15.88], [8.007, 1.25, 12.958], [3.834, 0.281, 24.488], [2.084, 3.051, 22.728], [0.333, 2.724, 24.54], [10.417, 8.194, 19.345], [5.58, 0.331, 22.53], [3.833, 7.975, 24.545], [5.512, 5.565, 18.354], [2.083, 8.301, 22.731], [5.649, 4.684, 15.746], [5.584, 6.83, 24.128], [1.279, 7.416, 18.055], [5.6, 0.881, 20.515], [5.581, 1.577, 24.118], [3.156, 6.016, 16.098], [3.696, 1.677, 20.688], [0.325, 0.283, 24.488], [9.106, 0.638, 20.438], [0.349, 1.656, 20.578], [3.571, 3.16, 19.171], [2.44, 8.704, 15.598], [5.843, 7.69, 20.016], [0.379, 9.659, 20.768], [7.33, 5.534, 24.505], [9.082, 6.831, 24.127], [3.83, 2.723, 24.547], [3.833, 4.167, 23.022], [2.08, 0.328, 22.535], [7.043, 4.578, 20.596], [3.833, 5.533, 24.497], [1.953, 4.511, 18.763], [10.224, 8.043, 15.895], [4.107, 8.585, 19.306], [8.695, 7.298, 19.212], [8.64, 3.639, 15.174], [8.472, 10.071, 14.988], [7.817, 0.67, 16.81], [7.431, 9.259, 12.736], [6.944, 2.674, 17.142], [9.138, 4.393, 18.329], [2.023, 1.904, 18.79], [3.729, 10.211, 16.49], [5.5, 2.55, 19.267], [7.42, 8.968, 17.118], [7.197, 5.197, 14.301], [5.745, 0.622, 16.058], [3.456, 6.964, 20.011], [2.696, 9.793, 18.669], [6.177, 7.174, 15.477], [2.244, 3.736, 15.937], [9.577, 4.53, 16.438], [1.416, 7.299, 16.212], [9.037, 1.93, 18.747], [4.996, 6.227, 16.626], [0.412, 3.118, 16.89]]}, "structure_after_r2SCAN": {"cell_angstrom": [10.5, 10.5, 30.0], "elements": "O O Si O O O O Si O O O Si O O O Si O Si Si O O O O O O O Si O Si Si O O O Si O O Si O Si O Si O O O O Si O O Si O Si O O O O Si O O Si O O Si Si O O Si Si O Si Si O O O Hf O Hf O Hf Hf Hf Hf Hf O O O O O Hf O O O O O O O Hf O Hf O Hf O Hf O O Hf O Hf O Hf O O O Hf O O O O Hf O O O O O Hf O Hf Hf O O O Hf O Hf O O O O Hf O Hf O O O O O Ta O O O Dy O O O O Dy O O Dy O O O O Dy Ta Ta O Ta O", "tags": "011101100111100111110100110110010101000001100110000011000111101100001101111222121222221211121211222122211122121111222122121211211211111122222121111111111111111111111111", "positions_angstrom": [[8.967, 6.445, 8.493], [10.018, 10.033, 12.945], [1.269, 3.203, 12.205], [5.065, 6.705, 10.085], [9.405, 0.626, 8.379], [7.661, 4.229, 12.46], [9.264, 5.085, 10.616], [9.169, 3.607, 6.624], [5.308, 5.463, 5.666], [3.966, 3.431, 17.222], [8.387, 7.022, 13.532], [7.561, 7.667, 12.286], [3.747, 7.81, 12.01], [7.286, 8.563, 8.257], [1.901, 3.538, 7.906], [0.777, 0.138, 12.138], [8.351, 0.055, 10.624], [2.017, 4.336, 9.306], [9.658, 10.292, 9.71], [2.913, 9.42, 10.007], [4.008, 9.13, 7.746], [3.598, 4.725, 9.447], [6.119, 5.39, 8.098], [0.86, 5.498, 9.166], [4.549, 10.415, 11.741], [4.449, 8.065, 17.435], [3.455, 10.267, 8.741], [8.965, 2.547, 10.938], [3.346, 9.317, 11.565], [6.698, 5.622, 6.546], [3.082, 10.198, 5.584], [0.473, 0.182, 10.546], [2.336, 0.606, 7.918], [8.482, 10.272, 13.422], [7.866, 4.524, 6.199], [1.106, 1.647, 12.571], [9.377, 0.523, 6.752], [7.292, 7.122, 6.19], [1.704, 3.716, 6.304], [3.676, 7.601, 5.45], [1.979, 0.696, 6.323], [2.059, 9.713, 12.45], [6.143, 6.88, 12.483], [3.804, 6.419, 7.63], [4.608, 0.813, 9.264], [4.085, 3.586, 12.658], [6.397, 1.745, 10.868], [8.884, 2.026, 6.3], [8.414, 7.812, 9.168], [9.402, 3.874, 8.209], [4.685, 5.792, 8.821], [0.396, 0.261, 6.175], [1.615, 3.481, 10.638], [4.053, 2.508, 11.429], [2.661, 4.949, 5.741], [9.754, 5.168, 9.114], [0.123, 4.007, 5.942], [10.413, 3.961, 12.634], [7.882, 1.432, 11.336], [4.346, 5.127, 12.167], [7.913, 7.577, 10.71], [7.172, 8.71, 6.623], [9.027, 3.973, 11.743], [5.07, 3.137, 13.831], [8.358, 9.813, 6.254], [4.127, 9.036, 6.129], [3.829, 6.07, 6.047], [2.122, 2.226, 5.747], [4.777, 6.603, 11.675], [4.884, 1.241, 10.83], [5.762, 9.239, 5.957], [9.733, 8.74, 9.297], [0.604, 5.439, 15.656], [8.152, 7.927, 15.53], [7.383, 9.793, 20.83], [3.816, 9.455, 22.974], [0.314, 5.574, 24.454], [2.063, 1.619, 24.078], [7.418, 3.254, 19.017], [7.312, 4.211, 22.984], [5.451, 5.761, 20.356], [2.064, 6.871, 24.082], [9.054, 5.622, 22.503], [7.316, 8.019, 24.509], [9.052, 0.371, 22.491], [0.314, 8.017, 24.505], [8.391, 6.033, 16.113], [0.314, 4.208, 22.98], [0.6, 7.086, 20.642], [3.809, 4.518, 20.745], [2.502, 3.69, 13.201], [5.567, 8.341, 22.694], [3.276, 1.702, 15.603], [2.063, 5.62, 22.499], [7.406, 1.843, 20.583], [1.856, 5.672, 20.416], [7.311, 2.766, 24.507], [7.313, 9.457, 22.975], [9.06, 3.095, 22.691], [0.3, 3.134, 19.05], [9.063, 8.341, 22.691], [0.313, 9.456, 22.976], [7.308, 0.324, 24.449], [0.44, 4.261, 20.771], [7.357, 8.654, 19.112], [9.054, 9.895, 18.776], [9.06, 1.621, 24.077], [5.562, 3.095, 22.693], [2.054, 0.515, 20.314], [5.565, 5.623, 22.501], [3.821, 9.671, 20.883], [5.561, 10.096, 18.897], [5.177, 2.537, 15.844], [7.952, 1.218, 12.951], [3.815, 0.321, 24.448], [2.065, 3.092, 22.688], [0.314, 2.764, 24.5], [10.424, 8.224, 19.288], [5.561, 0.372, 22.489], [3.814, 8.016, 24.505], [5.442, 5.563, 18.318], [2.064, 8.342, 22.69], [5.599, 4.658, 15.747], [5.565, 6.87, 24.087], [1.239, 7.419, 17.957], [5.587, 0.884, 20.475], [5.562, 1.617, 24.078], [3.109, 5.991, 16.054], [3.676, 1.692, 20.656], [0.306, 0.324, 24.447], [9.093, 0.654, 20.397], [0.337, 1.684, 20.547], [3.557, 3.159, 19.15], [2.393, 8.682, 15.525], [5.823, 7.691, 19.99], [0.345, 9.694, 20.712], [7.311, 5.574, 24.465], [9.063, 6.872, 24.087], [3.811, 2.764, 24.507], [3.814, 4.208, 22.982], [2.061, 0.369, 22.495], [7.015, 4.586, 20.545], [3.814, 5.574, 24.456], [1.953, 4.518, 18.705], [10.162, 8.017, 15.808], [4.103, 8.599, 19.258], [8.72, 7.295, 19.24], [8.583, 3.616, 15.118], [8.411, 10.069, 15.014], [7.715, 0.574, 16.869], [7.438, 9.21, 12.761], [6.907, 2.622, 17.118], [9.097, 4.397, 18.272], [2.005, 1.906, 18.748], [3.635, 10.212, 16.436], [5.481, 2.542, 19.24], [7.367, 8.855, 17.106], [7.137, 5.146, 14.274], [5.668, 0.575, 16.052], [3.446, 6.982, 19.959], [2.674, 9.8, 18.623], [6.126, 7.134, 15.399], [2.221, 3.736, 15.939], [9.529, 4.496, 16.384], [1.353, 7.28, 16.123], [9.03, 1.948, 18.73], [4.941, 6.229, 16.582], [0.388, 3.115, 16.86]]}, "notes_on_the_results": {"known_limit": "Where our DFT code holds a lanthanide's 4f shell in the core, it uses pslibrary's PAW files with an added f projector. That projector was set by agreement with VASP, so a repeat in VASP isn't wholly independent. "}, "run_times": ["melt and quench of 2 cells with the learned potential PET-MAD, 64 runs (168 atoms): 2,017 to 6,355 s each on 4 vCPUs (AMD EPYC, Intel Xeon).", "r²SCAN relaxation in our DFT code, 128 runs (168 atoms): 111 to 1,017 s each on 16 vCPUs (AMD EPYC, Intel Xeon).", "HSE06 single point in our DFT code, 4 runs (168 atoms): 610 to 1,222 s each on 16 vCPUs (AMD EPYC, Intel Xeon)."]}